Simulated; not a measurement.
{"formula": "Zr5TiIn6", "space_group": "Immm", "property": "orbital make-up of the electronic states", "method": {"name": "r²SCAN, with Löwdin's projections of the states", "program": "our DFT code", "known_error": "In our tests on 61 crystals, our DFT code and VASP agreed within 0.05 eV on a centre and 1 point on a share nine times in ten, but another choice of orbitals often changes a share by 10 to 60% of itself, and typically moves a centre by 0.1 eV, or by 0.3 for an early metal's d and 0.7 for a metal's p."}, "notes": ["Our DFT code projects the states on free atoms' orbitals, made orthogonal by Löwdin's method, and our own script averages over energy, so counts and shares are approximate.", "A shell's centre is the mean energy of the middle 80% of its filled states, over all its element's atoms, and its marks are the means around their 10% and 90% points. Its count includes its share of the bonds, so a formally empty shell has one too.", "Energies are from the Fermi level, and states are counted down to −17 eV. A shell may have gaps between its marks, so its centre is a mean and needn't be a level. Weight in a distant band can pull a mark far out, and the centre too.", "Densities of states are of both spins, and are converged to about 5%, except beside narrow peaks and in dips. Those at the Fermi level are averaged over about 0.1 eV, so beside a steep edge they take in its tail.", "The rest of the states lies in shells that aren't named, such as most elements' outer s, or in no orbital, as between the atoms. Most metals' empty p shells aren't projected on, so their neighbours' counts and shares take in part of that weight.", "These states are calculated without spin–orbit coupling, which would split In 5p.", "The remaining notes are on the crystal's structure and ground state.", "r²SCAN can give a metal moments that are too large, or that the real one lacks, and can choose the wrong order."], "values": {"filled_shells": {"Zr 4d": {"electrons_per_atom": 3.1, "centre_eV": -1.6, "lower_mark_eV": -4.7, "upper_mark_eV": -0.3}, "Ti 3d": {"electrons_per_atom": 2.8, "centre_eV": -1.31, "lower_mark_eV": -3.5, "upper_mark_eV": -0.3}, "In 5s": {"electrons_per_atom": 1.1, "centre_eV": -6.18, "lower_mark_eV": -8.4, "upper_mark_eV": -3.0}, "In 5p": {"electrons_per_atom": 2.3, "centre_eV": -2.84, "lower_mark_eV": -6.7, "upper_mark_eV": -0.9}}, "states_at_the_fermi_level_per_eV_per_atom": 0.58, "mean_states_per_eV_per_atom_in_ranges_from_the_fermi_level": {"−1.5 to 0 eV": 0.74, "−0.3 to 0 eV": 0.65, "0 to 0.3 eV": 0.52, "0 to 1.5 eV": 0.62}, "shares_at_the_fermi_level_percent": {"Zr 4d": 64, "In 5p": 15, "Ti 3d": 14, "In 5s": 2, "the rest": 5}, "states_at_the_fermi_level_per_eV_per_atom_of_its_element": {"Zr 4d": 0.88, "Ti 3d": 0.98, "In 5s": 0.024, "In 5p": 0.17}}, "structure": {"cell": {"a": 4.398, "b": 8.885, "c": 13.221}, "sites": [["Zr", "2a", 0, 0, 0], ["Zr", "4i", 0, 0, 0.3375], ["Zr", "4j", 0.5, 0, 0.1666], ["Ti", "2d", 0.5, 0, 0.5], ["In", "4h", 0, 0.2476, 0.5], ["In", "8l", 0, 0.2512, 0.1654]], "relaxed_in": "r²SCAN", "starting_structure": "a calculated one from the Alexandria database"}, "ground_state": {"method": "r²SCAN", "program": "our DFT code", "energy_above_hull_meV_per_atom": 8, "magnetic_order": "antiferromagnetic"}, "notes_on_the_results": {"notes": ["Within 1.5 eV of the Fermi level the density of states, per eV and atom and averaged over about 0.1 eV, is highest (0.90) at −0.90 eV. Within 1.5 eV of the Fermi level it is lowest (0.46) at +0.70 eV."]}, "run_times": {"this_property": ["Our DFT code, r²SCAN single point with density of states (24 atoms, 96 k-points, 600-point k-mesh for the density of states, spin-polarised): 2.9 min on 16 vCPUs (AMD EPYC)."]}}